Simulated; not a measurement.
{"fragment": "Hf(NH2)Cp2", "formula": "HfC10H12N", "abbreviations": {"Cp": "cyclopentadienyl, C5H5"}, "face": "HfN(100)", "about": "Part of a network of reactions for the thermal atomic layer deposition of HfN on itself. The slab was cut from the crystal at rev-vdW-DF2's lattice (a = 4.529 Å), and is 6.9 Å thick, with its lowest 50% of atoms held and Hf and N outermost. In rev-vdW-DF2 it had the lowest surface energy of 6 endings with the film's own formula, of 6 low-index faces that aren't polar, each in its smallest cell. In rev-vdW-DF2's tests of this slab with Cl, CO and an adatom, a finer k-mesh than the energies' moved an energy of adsorption by up to 0.02 eV (1.1%), a wider cell (where the site was the same) by 0.01 eV (0.6%), and more held layers by 0.07 eV (3.0%), where the percentages are of those energies' mean size. Its low work function can bring the program's warning of density in the vacuum, but 7.5 Å more vacuum moved the energies of NH₃, NH₂ and Br by at most 0.001 eV (0.1% of their binding). Vibrations are taken on a rigid slab, so by the reduced mass the stretch of a bond to one of its N, other than H's, can be a quarter or more too low.", "method": "Plane-wave PAW DFT. rev-vdW-DF2 made the structures and vibrations, from starts that learned potentials proposed, and r²SCAN+rVV10, optB88-vdW and RPBE are single points on those structures. optB88-vdW is close kin to rev-vdW-DF2, so their agreement shows little, and RPBE has no dispersion, so it binds large fragments too weakly. A star marks what is adsorbed. Each fragment is alone in its cell on a clean face, where a film that grows is crowded and rough. Energies are electronic, with no zero-point energy unless they say so. The slab is Hf60N60, with its lowest 60 atoms held, in a cell of 1.54 nm² by 25 Å, with a dipole correction. Its k-mesh is 2×2 shifted for structures and 3×3 shifted for energies, which are extrapolated from a Gaussian smearing of 0.2 eV. Each energy had a search for lower electronic states. rev-vdW-DF2's also tested for a magnet, and the other methods have spin only where it found one. Free molecules and solids were relaxed in rev-vdW-DF2 too, in cells and meshes of their own, and each method has one cutoff for them and the slab. Atoms count as bonded within 1.22 times the sum of their covalent radii plus 0.1 Å, and hollows of different stacking aren't told apart. Wavenumbers are with the slab held still, so by the reduced mass the stretch of a bond to one of its atoms is too low, by up to about half where that atom is much the lighter.", "search": "The learned potential PET-MAD relaxed 112 starts, which were made by docking it at random sites. It then tried 96 changes to the lowest. Another learned potential relaxed 144 more starts. DFT relaxed 4 of the proposed structures. Its state came from none of those searches' starts, but from a second search or a saddle's descent.", "known_errors": ["Against 9 binding energies of H, O and small molecules on Ru, Rh and Ir, derived from measurements, the mean absolute error was 0.33 eV (29% of the mean size) in rev-vdW-DF2, 0.49 (43%) in r²SCAN+rVV10, 0.33 (29%) in optB88-vdW and 0.29 (25%) in RPBE. In rev-vdW-DF2, all of them were too strong. RPBE's error is mostly that of NH₃ and two alkanes, which it binds too weakly or not at all. In rev-vdW-DF2, 7 differences between them of over 0.2 eV (0.61 on average) were 25% off, and 100% had the right sign. So rev-vdW-DF2 missed our pass mark (0.2 eV and 25%, with differences under 50% off and 85% right in sign). Trends between faces are barely tested. No measured case had a halogen, a precursor or a large ligand, or was on Mo or a compound.", "In all 26 whole reactions that were checked against tabulated enthalpies (of metal halides, carbonyls and RuO₄), all four methods put the way from the gaseous precursor to the film too far uphill, by a mean 1.6 to 1.9 eV a molecule (47% to 57% of the mean size). Their spread doesn't show this error, and how it's shared among the steps is unknown.", "A random 75 early fragments were searched again, about three times as hard and from another seed. In rev-vdW-DF2 that found a state over 0.1 eV lower (3% of a mean formation energy) in 6 of them, by at most 0.8 eV. The larger ones among them had had about 50 to 65 starts on PET-MAD, where later ones have 112."], "first_starts_that_became_something_else_on_PET-MAD": {"HfH(cyclo[CCHCHCHCH])(NH2)(Cp)*": 3, "Hf(cyclo[CCHCHCHCH])(NH2)(Cp)* + H*": 1}, "formation_energy_eV": {"reaction": "Hf(solid) + 10 CH4(g) + NH3(g) → Hf(NH2)Cp2* + 15.5 H2(g)", "rev-vdW-DF2": 7.33, "r²SCAN+rVV10": 8.09, "optB88-vdW": 6.99, "RPBE": 11.11, "range": "4.12 eV, 49% of their mean size (1.10 eV without RPBE)", "signs": "agree"}, "in_rev-vdW-DF2": {"bonded": "Hf to 4 Hf and 1 N; C to 1 Hf (×3); N to 1 Hf", "bonds_to_the_slab_Å": {"Hf1–N(s)": [2.2], "Hf1–Hf(s)": [3.0, 3.14, 3.17, 3.4], "C10–Hf(s)": [2.76], "C14–Hf(s)": [2.67], "C16–Hf(s)": [2.39], "N22–Hf(s)": [2.24]}, "own_bonds_Å": {"Hf1–C2": 2.44, "Hf1–C4": 2.51, "C2–C4": 1.42, "Hf1–C6": 2.5, "C4–C6": 1.42, "Hf1–C8": 2.44, "C6–C8": 1.43, "Hf1–C10": 2.38, "C2–C10": 1.45, "C8–C10": 1.46, "C12–C14": 1.42, "Hf1–C16": 2.49, "C14–C16": 1.5, "Hf1–H17": 2.1, "C16–H17": 1.17, "C16–C18": 1.49, "C12–C20": 1.42, "C18–C20": 1.41, "Hf1–N22": 2.25}, "bader_charge_e": -0.96, "bader_charges_e": {"Hf1": 1.65, "C2": -0.18, "C4": -0.14, "C6": -0.14, "C8": -0.22, "C10": -0.32, "C12": -0.13, "C14": -0.22, "C16": -0.43, "C18": -0.17, "C20": -0.11, "N22": -1.32}, "work_function_eV": {"clean": 2.87, "with_it": 2.85}, "d_band_centre_of_the_bonded_atoms_when_clean_eV": 1.44, "largest_move_of_a_slab_atom_Å": 0.22, "wavenumbers_cm-1": "42 65 72 89 98 101 123 141 154 177 191 215 259 274 294 308 361 441 498 566 573 579 595 620 655 659 675 682 702 713 746 769 785 795 813 824 841 856 896 917 931 964 1020 1021 1037 1040 1051 1073 1096 1175 1205 1232 1286 1336 1347 1372 1382 1385 1389 1491 2209 2936 3048 3076 3087 3100 3105 3122 3133 3143 3323 3404", "poses_and_their_eV_above_it_on_the_structures_mesh": [["Hf to 4 Hf and 1 N; C to 1 Hf (×3); N to 1 Hf", 0.0], ["Hf to 4 Hf and 1 N; C to 1 Hf (×2); H to 1 Hf (×2); N to 1 Hf", 0.28], ["Hf to 4 Hf and 1 N; C to 1 Hf (×3); C to 2 Hf; N to 1 Hf", 0.34]], "structure_Å": "Hf1 0.00 0.00 2.15; C2 1.77 -0.86 3.58; H3 2.75 -0.39 3.62; C4 0.69 -0.64 4.48; H5 0.68 0.08 5.30; C6 -0.37 -1.49 4.11; H7 -1.34 -1.54 4.60; C8 0.03 -2.29 3.00; H9 -0.50 -3.16 2.61; C10 1.38 -1.88 2.63; H11 2.09 -2.53 2.10; C12 1.63 4.54 2.57; H13 1.53 5.61 2.75; C14 0.57 3.64 2.32; H15 -0.49 3.87 2.51; C16 1.08 2.23 2.36; H17 0.59 1.68 3.26; C18 2.55 2.43 2.48; H19 3.24 1.61 2.67; C20 2.84 3.80 2.66; H21 3.82 4.21 2.88; N22 -2.02 0.97 2.28; H23 -2.76 0.41 2.72; H24 -2.04 1.88 2.76; Hf(s) -2.15 0.99 0.04; Hf(s) 1.01 1.83 0.00; Hf(s) -1.40 -2.16 -0.07; Hf(s) 1.78 -1.37 -0.04; N(s) -0.18 -0.16 -0.04; Hf(s) 0.22 4.85 -0.04"}, "run_times": ["a search for a fragment's poses with the learned potential PET-MAD (144 atoms): 2,403 s on 16 vCPUs (Intel Xeon).", "relaxations with a learned potential, and not DFT (144 atoms): 35 s on one shared H100.", "rev-vdW-DF2 relaxation of a slab, 5 runs (120 to 144 atoms): 125 to 1,008 s each on 16 vCPUs (AMD EPYC, Intel Xeon).", "a run of the DFT code that needed more memory, 2 runs (120 to 144 atoms): 339 to 1,107 s each on 16 vCPUs (AMD EPYC, Intel Xeon).", "rev-vdW-DF2 single point on a slab, with a search for lower electronic states, 2 runs (120 to 144 atoms): 928 to 1,220 s each on 32 vCPUs (AMD EPYC, Intel Xeon).", "r²SCAN+rVV10 single point on a slab, with a search for lower electronic states, 2 runs (120 to 144 atoms): 785 to 899 s each on 16 vCPUs (Intel Xeon).", "optB88-vdW single point on a slab, with a search for lower electronic states, 2 runs (120 to 144 atoms): 219 to 243 s each on 16 vCPUs (AMD EPYC, Intel Xeon).", "RPBE single point on a slab, with a search for lower electronic states, 2 runs (120 to 144 atoms): 162 to 533 s each on 16 vCPUs (AMD EPYC, Intel Xeon).", "rev-vdW-DF2 single point on a slab, with a search for lower electronic states (120 atoms): 70 s on 16 vCPUs (AMD EPYC).", "rev-vdW-DF2 force constants of an adsorbate by finite differences in the DFT code, 4 runs (144 atoms): 2,223 to 4,957 s each on 16 vCPUs (Intel Xeon)."]}